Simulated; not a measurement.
{"formula": "Ag2HgIBr3", "space_group": "Cm", "property": "orbital make-up of the electronic states", "method": {"name": "r²SCAN+rVV10, with Löwdin's projections of the states", "program": "our DFT code", "known_error": "In our tests on 61 crystals, our DFT code and VASP agreed within 0.05 eV on a centre and 1 point on a share nine times in ten, but another choice of orbitals often changes a share by 10 to 60% of itself, and typically moves a centre by 0.1 eV, or by 0.3 for an early metal's d and 0.7 for a metal's p."}, "notes": ["Our DFT code projects the states on free atoms' orbitals, made orthogonal by Löwdin's method, and our own script averages over energy, so counts and shares are approximate.", "A shell's centre is the mean energy of the middle 80% of its filled states, over all its element's atoms, and its marks are the means around their 10% and 90% points. Its count includes its share of the bonds, so a formally empty shell has one too.", "Energies are from the valence-band top, and states are counted down to −12 eV, or −17 for Hg 5d, I 5p and Br 4p. A shell may have gaps between its marks, so its centre is a mean and needn't be a level. Weight in a distant band can pull a mark far out, and the centre too.", "The shares of the highest filled and the lowest empty state are means over any states that are degenerate with them. Those within 0.3 eV can differ, since a flatter band nearby can outweigh that state.", "These states are calculated without spin–orbit coupling, which would split Br 4p, Hg 5d and I 5p.", "The remaining notes are on the crystal's structure and ground state.", "r²SCAN+rVV10 puts Cu's and Ag's filled d levels too high, so such a compound's gap is typically 1 to 2 eV too narrow, and can close."], "caution": "Some of these results are doubtful; see the notes after them.", "structure": {"cell": {"a": 14.117, "b": 4.303, "c": 7.018, "beta": 112.31}, "sites": [["Ag", "2a", 0, 0, 0], ["Ag", "2a", 0.2569, 0, 0.2447], ["Hg", "2a", 0.5274, 0, 0.547], ["I", "2a", 0.3798, 0, 0.7092], ["Br", "2a", 0.1455, 0, 0.8212], ["Br", "2a", 0.6262, 0, 0.3016], ["Br", "2a", 0.882, 0, 0.2272]], "relaxed_in": "r²SCAN+rVV10", "starting_structure": "a calculated one from the Open Quantum Materials Database"}, "values": {"filled_shells": {"Ag 4d": {"electrons_per_atom": 9.9, "centre_eV": -2.62, "lower_mark_eV": -3.8, "upper_mark_eV": -1.1}, "Hg 5d": {"electrons_per_atom": 10.0, "centre_eV": -6.56, "lower_mark_eV": -7.0, "upper_mark_eV": -5.5}, "I 5p": {"electrons_per_atom": 5.3, "centre_eV": -2.34, "lower_mark_eV": -4.5, "upper_mark_eV": -0.4}, "Br 4p": {"electrons_per_atom": 5.6, "centre_eV": -2.65, "lower_mark_eV": -4.6, "upper_mark_eV": -0.7}}, "shares_within_0.3_eV_of_the_valence_band_top_percent": {"Br 4p": 40, "Ag 4d": 33, "I 5p": 24, "the rest": 2}, "shares_within_0.3_eV_of_the_conduction_band_bottom_percent": {"I 5p": 21, "Br 4p": 12, "Hg 5d": 2, "Ag 4d": 1, "the rest": 64}, "shares_of_the_highest_filled_state_percent": {"Br 4p": 43, "Ag 4d": 34, "I 5p": 22, "Hg 5d": 1, "the rest": 1}, "shares_of_the_lowest_empty_state_percent": {"I 5p": 21, "Br 4p": 7, "Hg 5d": 2, "Ag 4d": 2, "the rest": 67}}, "ground_state": {"method": "r²SCAN+rVV10", "program": "our DFT code", "energy_above_hull_meV_per_atom": 21, "magnetic_order": "none"}, "notes_on_the_results": {"notes": ["The rest of the states lies in shells that aren't named, such as most elements' outer s, or in no orbital, as between the atoms. At the conduction-band bottom it is so large that the named shells are a poor description. Most metals' empty p shells aren't projected on, so their neighbours' counts and shares take in part of that weight.", "The remaining notes are on the crystal's structure and ground state.", "The crystal's relaxation moved far from the starting structure.", "The crystal's relaxation began in space group P1 with 7 atoms in the primitive cell, and ended within 0.03 Å of the higher symmetry of space group Cm."]}, "run_times": {"this_property": ["Our DFT code, r²SCAN+rVV10 single point with density of states (7 atoms, 96 k-points, 1,134-point k-mesh for the density of states): 91 s on 16 vCPUs (Intel Xeon)."]}}